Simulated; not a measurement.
{"step": "CH3CCHCCH3* → CH3CCHCCH2* + H*", "face": "IrAl(110)", "about": "Part of a network of reactions for the thermal atomic layer deposition of IrAl on itself. The slab was cut from the crystal at rev-vdW-DF2's lattice (a = 3.006 Å), and is 6.5 Å thick, with its lowest 50% of atoms held and Al and Ir outermost. In rev-vdW-DF2 it had the lowest surface energy, by only 1 to 3%, of 8 endings of 5 low-index faces that aren't polar, each in its smallest cell, at chemical potentials midway between those of the film's equilibria with its two neighbouring solids. In rev-vdW-DF2's tests of this slab with Cl, CO and an adatom, a finer k-mesh than the energies' moved an energy of adsorption by up to 0.04 eV (2.2%), a wider cell (where the site was the same) by 0.02 eV (1.0%), and more held layers by 0.08 eV (4.1%), where the percentages are of those energies' mean size.", "method": "Plane-wave PAW DFT in our DFT code. rev-vdW-DF2 made the structures and vibrations, from starts that learned potentials proposed, and r²SCAN+rVV10, optB88-vdW and RPBE are single points on those structures. optB88-vdW is close kin to rev-vdW-DF2, so their agreement shows little, and RPBE has no dispersion, so it binds large fragments too weakly. A star marks what is adsorbed. Each fragment is alone in its cell on a clean face, where a film that grows is crowded and rough. Energies are electronic, with no zero-point energy unless they say so. The slab is Al32Ir32, with its lowest 32 atoms held, in a cell of 1.02 nm² by 22.5 Å, with a dipole correction. Its k-mesh is 2×2 shifted for structures and 3×3 for energies, which are extrapolated from a Gaussian smearing of 0.2 eV. Each energy had a search for lower electronic states. rev-vdW-DF2's also tested for a magnet, and the other methods have spin only where it found one. Wavenumbers are with the slab held still, so by the reduced mass the stretch of a bond to one of its atoms is too low, by up to about half where that atom is much the lighter. Reactants and products are each at their lowest found, and apart, from runs that aren't among those timed here. Atoms count as bonded within 1.22 times the sum of their covalent radii plus 0.1 Å, and hollows of different stacking aren't told apart.", "search": "The learned potential PET-MAD began 18 scans and 40 guesses with the bonds half made, and refined the lowest, which it also tried at 24 other places. Another learned potential climbed from 32 copies of the lowest tops. DFT tried 3 of the lowest paths, and a lower one may exist. Moves between sites and conformers are taken to be faster than the step. One calculator jumped between all these structures, which is the likely cause of any warning on its trajectory's energy.", "known_errors": ["Against 15 barriers of small molecules on Ru, Rh, Ir and NiAl, derived from measurements (three are those of functionals that match molecular beams, one of them RPBE), the mean absolute error was 0.41 eV (46% of the mean size) in rev-vdW-DF2, 0.50 (55%) in r²SCAN+rVV10, 0.35 (39%) in optB88-vdW and 0.16 (18%) in RPBE. On average rev-vdW-DF2 put the 7 from the gas 0.56 eV (77%) too low, the 5 splittings on the surface 0.29 eV (31%) too low and the 3 recombinations 0.28 eV (22%) too high. In rev-vdW-DF2, 29 differences between them of over 0.2 eV (0.87 on average) were 58% off, and 86% had the right sign. So rev-vdW-DF2 missed our pass mark (0.2 eV and 25%, with differences under 50% off and 85% right in sign). RPBE met it. Trends between faces are barely tested. No measured case had a halogen, a precursor or a large ligand, or was on Mo or a silicide.", "A random 162 steps were searched again on PET-MAD alone, about three times as hard and from another seed. In rev-vdW-DF2 its top was over 0.1 eV lower (about 14% of a typical barrier) in 24, and that much higher in 11. Only 10 of the lower ones were converged saddles that lead to the products, and those were at most 0.5 eV lower.", "As a test of the program alone, VASP made r²SCAN+rVV10 single points on the same structures for 1099 steps of smaller fragments without spin. Its barriers differed from our DFT code's by a mean 0.004 eV (0.6% of their mean size), and by at most 0.03."], "outcome": "The top is a saddle that was converged on DFT's forces, with a negative curvature along its mode. DFT relaxations from its two sides gave the structures before and after it. Those could stop at 0.05 eV/Å, so either may be a shelf and no true minimum.", "top_above_the_reactants_eV": {"rev-vdW-DF2": 1.13, "r²SCAN+rVV10": 1.17, "optB88-vdW": 1.22, "RPBE": 1.3, "range": "0.17 eV, 14% of their mean size (0.09 eV without RPBE)"}, "reaction_energy_eV": {"rev-vdW-DF2": 0.3, "r²SCAN+rVV10": 0.23, "optB88-vdW": 0.42, "RPBE": 0.49, "range": "0.26 eV, 72% of their mean size (0.19 eV without RPBE)", "signs": "agree"}, "rates": {"about": "By transition-state theory, at kT/h over the highest in free energy of the top and the two sides, with no tunnelling, diffusion or count of equivalent paths. Where two fragments meet, a constant is per site, and is to be multiplied by both coverages. The adsorbate's atoms vibrate harmonically on a rigid slab, with imaginary modes and those under 50 cm⁻¹ raised to that, which understates the entropy of what is loosely bound.", "°C": [200, 300, 400], "forward": {"rev-vdW-DF2_zero_point_change_to_the_top_eV": -0.18, "rev-vdW-DF2_prefactor_over_the_top_at_300_°C_per_s": "1.4e+12", "log10_rate_constant_per_s": {"rev-vdW-DF2": [2.0, 3.8, 5.1], "r²SCAN+rVV10": [1.6, 3.5, 4.8], "optB88-vdW": [1.0, 3.0, 4.4], "RPBE": [0.2, 2.3, 3.8], "range": [1.8, 1.5, 1.3], "range_without_RPBE": [1.0, 0.8, 0.7]}}, "backward": {"rev-vdW-DF2_zero_point_change_to_the_top_eV": -0.04, "rev-vdW-DF2_prefactor_over_the_top_at_300_°C_per_s": "4.3e+12", "log10_rate_constant_per_s": {"rev-vdW-DF2": [4.2, 5.7, 6.8], "r²SCAN+rVV10": [3.2, 4.8, 6.0], "optB88-vdW": [4.6, 6.0, 7.0], "RPBE": [4.4, 5.9, 6.9], "range": [1.4, 1.2, 1.0], "range_without_RPBE": [1.4, 1.2, 1.0]}}}, "in_rev-vdW-DF2": {"apart": {"CH3CCHCCH3*": "C to 1 Ir (×2)", "CH3CCHCCH2*": "C to 1 Ir; C to 1 Al and 1 Ir (×2); C to 1 Al", "H*": "H to 1 Ir"}, "along_the_path": {"before": {"eV_against_the_top_on_the_structures_mesh": -1.12, "parting_C9–H11_Å": 1.11, "bonded": "C to 1 Ir (×2)"}, "top": {"eV_against_the_top_on_the_structures_mesh": 0.0, "parting_C9–H11_Å": 1.54, "bonded": "C to 1 Ir; C to 1 Al and 1 Ir; H to 1 Ir"}, "after": {"eV_against_the_top_on_the_structures_mesh": -0.85, "parting_C9–H11_Å": 2.94, "bonded": "C to 1 Al and 1 Ir (×2); C to 1 Al (×2); H to 1 Ir"}}, "at_the_top": {"bonds_to_the_slab_Å": {"C5–Ir(s)": [2.03], "C8–Ir(s)": [2.07], "C8–Al(s)": [2.46], "H11–Ir(s)": [1.9]}, "own_bonds_Å": {"C1–C5": 1.51, "C5–C6": 1.4, "C6–C8": 1.43, "C8–C9": 1.43}, "bader_charge_e": -0.7, "bader_charges_e": {"C1": 0.01, "C5": -0.19, "C6": -0.1, "C8": -0.28, "C9": -0.16}, "work_function_eV": {"clean": 5.22, "with_it": 4.55}, "d_band_centre_of_the_bonded_atoms_when_clean_eV": -1.69, "largest_move_of_a_slab_atom_Å": 0.16, "wavenumbers_cm-1": "1205i 57 116 140 164 217 281 317 391 427 498 553 571 589 822 899 932 967 1001 1019 1057 1088 1168 1239 1273 1338 1400 1406 1425 1429 2898 2945 2955 2962 2979 3026", "structure_Å": "C1 0.00 0.00 2.81; H2 -0.33 0.48 3.75; H3 -0.82 -0.61 2.40; H4 0.80 -0.72 3.06; C5 0.54 1.00 1.82; C6 0.82 2.27 2.33; H7 0.47 2.49 3.35; C8 1.57 3.31 1.70; C9 1.36 4.61 2.25; H10 0.78 4.71 3.18; H11 0.28 5.13 1.29; H12 2.15 5.37 2.17; Ir(s) 0.86 0.53 -0.12; Al(s) -0.13 2.99 -0.06; Ir(s) 2.52 3.01 -0.12; Ir(s) -0.87 5.50 -0.18"}}, "run_times": ["a search for a fragment's poses with the learned potential PET-MAD (76 atoms): 406 s on 16 vCPUs (AMD EPYC).", "a search for a step's saddles with the learned potential PET-MAD (76 atoms): 702 s on 16 vCPUs (AMD EPYC).", "rev-vdW-DF2 search for a saddle and its ends in our DFT code, with the learned potential PET-MAD choosing the steps, 2 runs (76 atoms): 293 to 525 s each on 16 vCPUs (AMD EPYC).", "rev-vdW-DF2 relaxation of a slab in our DFT code (64 atoms): 18 s on 16 vCPUs (AMD EPYC).", "rev-vdW-DF2 single point on a slab in our DFT code, with a search for lower electronic states, 3 runs (64 to 76 atoms): 18 to 196 s each on 16 vCPUs (AMD EPYC).", "r²SCAN+rVV10 single point on a slab in our DFT code, with a search for lower electronic states, 2 runs (64 to 76 atoms): 67 to 168 s each on 16 vCPUs (AMD EPYC, Intel Xeon).", "optB88-vdW single point on a slab in our DFT code, with a search for lower electronic states, 2 runs (64 to 76 atoms): 24 to 73 s each on 16 vCPUs (AMD EPYC, Intel Xeon).", "RPBE single point on a slab in our DFT code, with a search for lower electronic states, 2 runs (64 to 76 atoms): 18 to 75 s each on 16 vCPUs (AMD EPYC, Intel Xeon).", "searches for saddles and their ends with a learned potential, and not DFT (76 atoms): 14 s on one shared H100.", "rev-vdW-DF2 force constants of an adsorbate by finite differences in our DFT code, 2 runs (76 atoms): 298 to 658 s each on 16 vCPUs (AMD EPYC)."]}